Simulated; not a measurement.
{"formula": "TlCaCrF6", "space_group": "Imma", "property": "electric field gradients and quadrupole couplings", "method": {"name": "r²SCAN+U (U = 1 eV on Cr)", "program": "dft", "known_error": "In our tests on 74 crystals, none a known magnet or with a U, 83 quadrupole couplings lay typically 10% from the measured ones, but small ones can be far off, and in four salts with nearly degenerate d orbitals Fe's Mössbauer splittings were mostly 1.6 to 3 times too large."}, "notes": ["The gradients are for atoms at rest. Vzz is the tensor's principal value of largest size. A coupling is the size of eQVzz/h, for the isotope's tabulated quadrupole moment Q (Stone, IAEA, INDC(NDS)-0833, 2021). A site's number counts its element's sites in the structure's order.", "Spin–orbit coupling is left out, which can move the gradients at and beside Tl. In our tests it moved some heavy elements' by next to nothing, and Bi's in Bi₂Se₃ by over half.", "We haven't compared a gradient at Tl with measurement, so the known error doesn't cover it.", "The gradients are those of the magnetic state, whose order, uneven filling of the orbitals or slight distortion can give a site a gradient or an asymmetry that the structure's symmetry forbids. Where it makes a site's atoms differ, the largest is given. An NQR line leaves out the hyperfine field of that order, which would split it.", "The remaining notes are on the crystal's structure and ground state.", "In our tests on five chlorides and bromides, the gap in r²SCAN with a U was up to 1.5 eV too narrow. We have tested no fluoride, whose gap may be several eV too narrow.", "r²SCAN+U can choose the wrong magnetic order, or give one to a crystal that really has none."], "caution": "Some of these results are doubtful; see the notes after them.", "structure": {"cell": {"a": 7.3, "b": 7.616, "c": 10.028}, "sites": [["Tl", "4e", 0, 0.25, 0.6022], ["Ca", "4a", 0, 0, 0], ["Cr", "4c", 0.25, 0.25, 0.25], ["F", "4e", 0, 0.25, 0.1912], ["F", "4e", 0, 0.25, 0.8902], ["F", "16j", 0.2243, 0.074, 0.3821]], "relaxed_in": "r²SCAN+U (U = 1 eV on Cr)", "starting_structure": "a calculated one from the Alexandria database"}, "values": {"sites": {"Tl": {"Vzz_1e21_V_per_m2": 3.49, "asymmetry": 0.35}, "Ca": {"Vzz_1e21_V_per_m2": 4.71, "asymmetry": 0.95, "Vzz_axis": "at 89° to its shortest bond (to F)", "isotope": "43Ca", "quadrupole_coupling_size_MHz": 4.65, "highest_NQR_line_MHz": 0.898}, "Cr": {"Vzz_1e21_V_per_m2": 5.16, "asymmetry": 0.01, "isotope": "53Cr", "quadrupole_coupling_size_MHz": 18.7, "highest_NQR_line_MHz": 9.36}, "F1": {"Vzz_1e21_V_per_m2": 8.91, "asymmetry": 0.42}, "F2": {"Vzz_1e21_V_per_m2": -0.99, "asymmetry": 0.43}, "F3": {"Vzz_1e21_V_per_m2": 7.11, "asymmetry": 0.31}}}, "ground_state": {"method": "r²SCAN+U", "program": "dft", "energy_above_hull_meV_per_atom": 40, "magnetic_order": "ferromagnetic", "kind_of_order_is_decided_in_this_method": false}, "notes_on_the_results": {"notes": ["Where the asymmetry is near 1, Vzz's sign and axis say little.", "The remaining notes are on the crystal's structure and ground state.", "The magnetic order is undecided, since the lowest states are too close to rank with confidence.", "The gap depends on the order: in r²SCAN+U and on the same k-points, another state, with opposed spins and no net moment, has a gap that is 0.17 eV wider."]}, "run_times": {"this_property": ["r²SCAN+U single point with electric field gradients (18 atoms, 144 k-points, spin-polarised): 29 s on 16 vCPUs (Intel Xeon)."]}}